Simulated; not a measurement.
{"formula": "LiBaVCl6", "space_group": "P312", "property": "magnetocrystalline anisotropy and orbital moments", "method": {"name": "r²SCAN with spin–orbit coupling, in the projected form, by second variation", "program": "dft", "known_error": "Our tests hardly cover such a crystal, and so don't give its error. r²SCAN has no unique form for spins that can tilt. On 60 random magnets with small cells, in the DFT code but with older PAW data and coarser k-meshes, the spin–orbit part in its multicollinear form, which we trust less, differed from the projected form's by a median of 21%, and had the other sign for 6. In the projected form, second variation came within 10% of self-consistent runs for 56 of the 58 of those that had both."}, "notes": ["These values belong to the calculated collinear order, which may well not be the real one, and another order would have others.", "The anisotropy is for 0 K, and includes the dipolar energy. We haven't tested the orbital moments against measurements.", "The remaining notes are on the crystal's structure and ground state.", "In our tests on five chlorides and bromides, the gap in r²SCAN with a U was up to 1.5 eV too narrow.", "r²SCAN+U+rVV10 can choose the wrong magnetic order, or give one to a crystal that really has none."], "caution": "Some of these results are doubtful; see the notes after them.", "values": {"anisotropy_constant_MJ_per_m3": -0.11, "anisotropy_energy_meV_per_magnetic_atom": -0.16, "easy_plane_at_right_angles_to": "c", "direction_is_clear_of_the_known_error": null, "spin_magnetisation_T": 0.1, "orbital_moments_μB": {"spins along c": {"V": -0.021}, "spins along [1 −1 0]": {"V": -0.036}}}, "structure": {"cell": {"a": 6.465, "c": 6.533}, "sites": [["Li", "1a", 0, 0, 0], ["Ba", "1d", "1/3", "2/3", 0.5], ["V", "1e", "2/3", "1/3", 0], ["Cl", "6l", 0.3499, 0.0448, 0.7898]], "relaxed_in": "r²SCAN+U+rVV10 (U = 1 eV on V)", "starting_structure": "a calculated one from the Alexandria database"}, "ground_state": {"method": "r²SCAN+U+rVV10", "program": "dft", "energy_above_hull_meV_per_atom": 53, "magnetic_order": "ferromagnetic", "kind_of_order_is_decided_in_this_method": false}, "notes_on_the_results": {"notes": ["These values may be far off, even in sign, since it is an insulator whose V has 2 of one spin's d orbitals, and none of the other's, over 80% full.", "Spin–orbit coupling is added to the collinear state by second variation. In r²SCAN the spin moments within atomic spheres are V 1.74 μB. This calculation leaves out the U, so its moments and gap differ from the ground state's. Without spin–orbit coupling, and on a rough k-mesh, the gap is about 0.9 eV.", "The spins come out lying in the plane at right angles to c. Along c they cost 0.164 meV per magnetic atom more, so K = −0.111 MJ/m³, to within about 0.001 from the k-points and their smearing. In our tests on insulators semilocal functionals have missed by as much as this K, so which direction is easiest is in some doubt.", "In meV per magnetic atom, the energy along [1 −1 0] less that along c is made of −0.163 from spin–orbit coupling in second variation and −0.001 from the dipolar fields between the atoms (without a sample's shape). Half the change in each element's spin–orbit energy is Li +0.000, Ba +0.003, V −0.132, Cl −0.033. That splits what two elements cause together equally between them, and would add up to the first part if second order were exact.", "Orbital moments are means over a site's atoms, projected on orthogonalised (Löwdin) atomic orbitals, in second variation, and positive where parallel to the atom's spin.", "The anisotropy field 2|K|/M would be 2.84 T, but no field, magnetic hardness or energy product is given as a value where μ₀M is under 0.2 T.", "The dipolar part is summed over the spin density of the run without spin–orbit coupling. It leaves out each atom's field on itself, taking an atom to be all the points that lie nearest to it. With touching spheres as the atoms, it would be −0.003 meV per magnetic atom, in place of −0.001.", "In its projected form, r²SCAN sees the spin density only along the direction that is being tested, so a tilt of the spins away from that direction has no exchange field.", "The finest k-mesh has 648 points, with a smearing of 0.05 eV. The directions are compared by their free energies at that smearing. The PAW data and the cutoff, of 429 eV, are the defaults of the DFT code.", "The remaining notes are on the crystal's structure and ground state.", "The magnetic order is undecided, since the lowest states are too close to rank with confidence.", "The gap depends on the order: in r²SCAN+U+rVV10 and on the same k-points, another state, with opposed spins and no net moment, has a gap that is 0.11 eV wider."]}, "run_times": {"this_property": ["r²SCAN single point, 2 runs (9 atoms, spin-polarised): 14 s (4×4×4 k-mesh) and 15 s (81 k-points) on 4 vCPUs (Intel Xeon).", "NumPy and SciPy, dipolar sum over the spin density: 8 s on 4 vCPUs (Intel Xeon).", "r²SCAN single point with force-theorem magnetic anisotropy, continued from the converged state (9 atoms, 81 k-points, 648-point k-mesh for the non-self-consistent bands, spin-polarised): 1.7 min on 4 vCPUs (Intel Xeon).", "Together these used 9.1 vCPU-minutes."]}}